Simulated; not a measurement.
{"formula": "Y3TaO7", "space_group": "P1", "property": "refractive index and optical absorption", "method": {"name": "r²SCAN by independent particles, moved to HSE06's gap, without excitons, local fields, phonons or spin–orbit coupling", "program": "dft", "known_error": "In our tests on 54 crystals with direct gaps over 1.2 eV, it missed the refractive index measured below the gap by 3% on average, while Abbe numbers were about a quarter too high, and absorption near the edge was often only half the measured."}, "notes": ["The onsets share the error of HSE06's gap. In our tests on 35 oxides of early transition metals to which it gave over 4 eV, HSE06's gap was always wider than the measured one, mostly an edge of absorption, by 1.0 eV on average.", "The remaining notes are on the crystal's structure and ground state.", "In a wide-gap oxide of Ti, V, Nb, Ta, Mo or W, the gap in r²SCAN is typically 0 to 15% below the measured edge of absorption, by our tests."], "caution": "Some of these results are doubtful; see the notes after them.", "structure": {"cell": {"a": 5.601, "b": 7.506, "c": 8.004, "alpha": 62.66, "beta": 89.79, "gamma": 89.76}, "sites": [["Y", "1a", 0, 0, 0], ["Y", "1a", 0.0055, 0.5077, 0.9671], ["Y", "1a", 0.049, 0.6314, 0.434], ["Y", "1a", 0.4901, 0.0778, 0.1946], ["Y", "1a", 0.544, 0.5778, 0.2011], ["Y", "1a", 0.9754, 0.1373, 0.4268], ["Ta", "1a", 0.481, 0.2388, 0.6525], ["Ta", "1a", 0.5097, 0.7384, 0.6685], ["O", "1a", 0.1454, 0.2127, 0.0988], ["O", "1a", 0.1799, 0.102, 0.7272], ["O", "1a", 0.2708, 0.3647, 0.3905], ["O", "1a", 0.2716, 0.8936, 0.4853], ["O", "1a", 0.3013, 0.8144, 0.1895], ["O", "1a", 0.3671, 0.5034, 0.6472], ["O", "1a", 0.3845, 0.6544, 0.9059], ["O", "1a", 0.6253, 0.1495, 0.8928], ["O", "1a", 0.6371, 0.0105, 0.6185], ["O", "1a", 0.7238, 0.3224, 0.1764], ["O", "1a", 0.7478, 0.3969, 0.4841], ["O", "1a", 0.8082, 0.8949, 0.3174], ["O", "1a", 0.8257, 0.6308, 0.6962], ["O", "1a", 0.8944, 0.6956, 0.0894]], "relaxed_in": "r²SCAN", "starting_structure": "a calculated one from the Alexandria database"}, "values": {"refractive_index_at_long_wavelengths": 1.98, "electronic_permittivity": 3.92, "refractive_index_at_589_nm": 2.01, "refractive_index_at_589_nm_by_polarisation": {"at 17° from c": 1.97, "at 45° from b": 2.03, "at 10° from a": 2.04}, "birefringence_at_long_wavelengths": 0.067, "birefringence_at_589_nm": 0.07, "abbe_number": 40, "onset_of_direct_absorption_at_1_per_μm_eV": 5.17, "onset_above_band_gap_eV": 0.06, "onset_of_direct_absorption_at_10_per_μm_eV": 5.83, "direct_absorption_at_589_nm_per_μm": 0, "efficiency_of_an_ideal_solar_cell_0.5_μm_thick_by_direct_absorption_percent": 0.0}, "ground_state": {"method": "r²SCAN", "program": "dft", "energy_above_hull_meV_per_atom": 112, "magnetic_order": "none"}, "notes_on_the_results": {"notes": ["Every transition is moved up by 1.11 eV, which makes the least direct gap 5.16 eV, as in HSE06. The band gap in HSE06 is 5.10 eV, and without phonons nothing is absorbed between the two.", "The transition across r²SCAN's least direct gap, at Γ, is weak: its Kane energy 2|p|²/m is 0.09 eV, as a mean over polarisations. The first transition at that point whose mean Kane energy is 1 eV or more lies 1.31 eV higher.", "Some polarisation reaches 1 per μm at 5.16 eV, and at 5.35 eV all of them do, a spread of 0.20 eV. The first polarisation lies at 42° from c and the last at 23° from b, 89° apart. In between, the strongest absorption falls back to 2.0 per μm, at 5.34 eV.", "Up to 12 eV, the mean ε₂, smoothed by 0.1 eV, has a peak of 5.3 at 10.4 eV.", "Spin–orbit coupling, which is left out, narrows the least direct gap by 0.06 eV, and may move the onsets by as much.", "The remaining notes are on the crystal's structure and ground state.", "The crystal lies 112 meV per atom above another structure of this formula, a measured one (COD 1525169) in space group C222_1."]}, "run_times": {"this_property": ["HSE06 single point with band energies (22 atoms, 24 k-points, bands at 6 k-points): 36 s on 16 vCPUs (AMD EPYC).", "r²SCAN single point with independent-particle optics (22 atoms, 64 k-points, 193 bands, k·p interpolation between the k-points): 62 s on 16 vCPUs (AMD EPYC).", "r²SCAN single point with independent-particle optics (22 atoms, 64 k-points, 1 k-point for the optics, 78 empty bands): 28 s on 16 vCPUs (AMD EPYC).", "Together these used 34 vCPU-minutes."]}}